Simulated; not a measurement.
{"formula": "Zr3NiIr2Zn3", "space_group": "P-62m", "property": "optical response and colour of a metal", "method": {"name": "r²SCAN", "program": "dft", "known_error": "In our tests on 21 metals, its reflectance near 633 nm missed the measured one by 4 percentage points in the median, but by 19 to 28 in copper, TiN and AuAl₂, and in an earlier test by 38 in VN."}, "notes": ["The spectrum is that of independent particles, without local fields or spin–orbit coupling. The free electrons' damping isn't calculated, but taken as 0.1 eV. The transitions between bands are smeared by 0.1 eV, and their lifetimes, which would smooth peaks and dips, are left out.", "A reflectance is a flat surface's at normal incidence, and the colour is that of its mirror reflection in daylight. They and ε are means over polarisations. The film is free-standing and has that mean ε, and the sunlight is AM1.5G. The sphere is far smaller than the wavelength, and a value for a range is a mean over photon energy. The dip is the lowest clear local minimum from 390 to 750 nm, and its place is only rough.", "The lowest plasmon is taken as the first energy at which ε₁ rises through zero with an ε₂ under 2, or under 5 if that zero is sharp. The strongest peak of energy loss can lie far higher. Over 8 eV ε₁ often grazes zero, so the plasmon can be many eV wide, and another zero could have counted. Its energy hasn't been tested against measurement."], "values": {"unscreened_plasma_energy_of_free_electrons_eV": 3.87, "least_unscreened_plasma_energy_over_polarisations_eV": 2.99, "polarisation_of_plasmon_and_onset": "along c", "lowest_plasmon_eV": 15.06, "interband_onset_eV": null, "reflectance_percent": {"450 nm": 56, "550 nm": 59, "633 nm": 53, "650 nm": 52}, "permittivity_at_633_nm": {"ε1": 5.7, "ε2": 22}, "dip_in_reflectance": {"wavelength_nm": 670, "reflectance_percent": 51}, "interband_ε2": {"0.5 eV": 118, "0.75 eV": 54, "1 eV": 46, "1.25 eV": 22, "1.5 eV": 22, "2 eV": 24, "3 eV": 15, "5 eV": 8.4}, "colour_CIELAB": {"L*": 80, "a*": -3, "b*": 1, "C*": 3}, "sunlight_absorbed_by_an_opaque_piece_percent": 39, "daylight_through_a_10_nm_film_percent": 18, "width_of_hyperbolic_range_eV": 0.0, "absorption_of_a_small_sphere_in_water_um2_per_um3": {"400 to 700 nm": 13, "700 to 1350 nm": 5.5}, "mean_interband_ε2_from_800_to_2500_nm": 45}, "structure": {"cell": {"a": 7.059, "c": 3.442}, "sites": [["Zr", "3f", 0.4027, 0, 0], ["Ni", "1a", 0, 0, 0], ["Ir", "2d", "1/3", "2/3", 0.5], ["Zn", "3g", 0.7522, 0, 0.5]], "relaxed_in": "r²SCAN", "starting_structure": "a calculated one from the Open Quantum Materials Database"}, "ground_state": {"method": "r²SCAN", "program": "dft", "energy_above_hull_meV_per_atom": 39, "magnetic_order": "none"}, "notes_on_the_results": {"notes": ["The free electrons' plasma energy is 3.87 eV (3.0 across c and 5.2 along c). The plasmon is given for light polarised along c, where the crystal conducts best. That polarisation's ε₁ first rises through zero at 3.86 eV, but with an ε₂ of 13 that is too damped to count as a plasmon. The lowest zero that is sharp, or has little loss, is the plasmon at 15.06 eV.", "Up to 8 eV, the mean ε₂ of the transitions between bands has a local peak of 26 at 2.2 eV. For light polarised along c, the ε₂ of the transitions between bands is already over 1 at 0.3 eV, the lowest energy that is looked at, so no onset is given. A clear window, in which it stays under 1 just above the plasmon, is looked for only where the plasmon lies under 5 eV.", "At 633 nm, by axis, ε is 8.7 + 23i across c and −0.36 + 21i along c. Depending on the polarisation, it reflects 52% across c and 55% along c, a contrast of 3 points.", "The absorption of a small sphere of it in water has no strong, clear peak between 0.5 and 5 eV, but rises to 63 μm² per μm³ by 5 eV. The sphere's plasmon needs ε₁ near −3.5 and a small ε₂.", "From 1.69 eV to 2.20 eV, ε₁ is negative for one polarisation and positive for another, and that is the widest of several such stretches. But to count as hyperbolic it has to be larger in size than ε₂ in both, and no such range is 0.05 eV wide. Within that stretch it comes nearest at 1.72 eV, where ε is 1.7 + 19i across c and −1.5 + 20i along c."]}, "run_times": {"this_property": ["r²SCAN single point with independent-particle optics (9 atoms, 468 k-points, 139 bands, k·p interpolation between the k-points): 89 s on 4 vCPUs (AMD EPYC)."]}}